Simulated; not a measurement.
{"formula": "GeTe", "space_group": "R3m", "property": "self-trapping of a carrier as a small polaron", "of": {"carrier": "electron"}, "method": {"name": "r²SCAN+rVV10 supercell at one k-point, searched from several distortions in PBEsol, with the carrier's self-interaction avoided by taking its energy from an orbital of the distorted, neutral cell and its forces from a run with a twentieth of it", "program": "VASP 6.6.1, with our DFT code for the permittivities", "known_error": "In 34 cases in oxides and halides, of which only three were free holes, it agreed with measurement on whether a carrier traps itself."}, "notes": ["A starting distortion around a single atom was calculated for Ge, and for no other element.", "The values leave out spin–orbit coupling.", "The remaining notes are on the crystal's structure and ground state.", "A real form can lie above another if it is made at high pressure or temperature. DFT can also misrank two forms, as r²SCAN puts rutile above anatase, and hcp Co above bcc.", "Without spin–orbit coupling, a narrow gap in r²SCAN+rVV10 of a compound of Sb, Te, Hg or Tl can be too wide as well as too narrow."], "caution": "The crystal's structure or ground state is in some doubt; see the notes after the results.", "values": {"trapping_energy_eV": 0.0}, "structure": {"cell": {"a": 4.172, "c": 10.81}, "sites": [["Ge", "3a", 0, 0, 0], ["Te", "3a", 0, 0, 0.4677]], "relaxed_in": "r²SCAN+rVV10", "starting_structure": "a calculated one from the Materials Project"}, "ground_state": {"method": "r²SCAN+rVV10", "program": "our DFT code", "energy_above_hull_meV_per_atom": 24, "magnetic_order": "none"}, "notes_on_the_results": {"notes": ["The supercell has 50 atoms, and its images lie 10.8 Å apart. In that cell, at one mean-value k-point, away from Γ, VASP relaxed three starting distortions with PBEsol, in which none bound the electron, and then the likeliest of them with r²SCAN+rVV10. In r²SCAN+rVV10, at that k-point, the undistorted cell's lowest empty orbital is 70% on Ge and 30% on Te, counting only what lies within spheres about the atoms, which would miss much of it if it is s-like.", "No self-trapped electron was found. From the likeliest starting structure it spread too far to count as localised in both functionals, even when the forces that it exerts on the atoms were artificially increased. So the trapping energy is given as 0. A large polaron, wider than the cell, isn't ruled out.", "The remaining notes are on the crystal's structure and ground state.", "The crystal lies 24 meV per atom above another structure of this formula, one from Alexandria in space group R-3m, whose strongest bonds, judged by their lengths, form layers."]}, "run_times": {"this_property": ["Our DFT code, r²SCAN single point, 2 runs (2 atoms): 4 s (9×9×9 k-mesh) and 7 s (196 k-points) on 4 vCPUs (Intel Xeon).", "Our DFT code, r²SCAN single point with band energies, 3 runs (2 atoms, 432 k-points): from 4 s (bands at 45 k-points) to 12 s (bands at 249 k-points) on 4 vCPUs (Intel Xeon), summing to 20 s.", "Our DFT code, r²SCAN DFPT Γ-point phonons, permittivity and Born charges with their ground state (2 atoms, 9×9×9 k-mesh, 18×18×18 k-mesh for the density and further k-points of its own for the field's response): 2.0 min on 4 vCPUs (AMD EPYC)."]}}